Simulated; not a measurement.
{"formula": "SrPdBi2", "space_group": "Cmcm", "property": "orbital make-up of the electronic states", "method": {"name": "r²SCAN+rVV10, with Löwdin's projections of the states", "program": "our DFT code", "known_error": "In our tests on 61 crystals, our DFT code and VASP agreed within 0.05 eV on a centre and 1 point on a share nine times in ten, but another choice of orbitals often changes a share by 10 to 60% of itself, and typically moves a centre by 0.1 eV, or by 0.3 for an early metal's d and 0.7 for a metal's p."}, "notes": ["Our DFT code projects the states on free atoms' orbitals, made orthogonal by Löwdin's method, and our own script averages over energy, so counts and shares are approximate.", "A shell's centre is the mean energy of the middle 80% of its filled states, over all its element's atoms, and its marks are the means around their 10% and 90% points. Its count includes its share of the bonds, so a formally empty shell has one too.", "Energies are from the Fermi level, and states are counted down to −12 eV, or −17 for Bi 6s and Bi 6p. A shell may have gaps between its marks, so its centre is a mean and needn't be a level. Weight in a distant band can pull a mark far out, and the centre too.", "Densities of states are of both spins, and are converged to about 5%, except beside narrow peaks and in dips. Those at the Fermi level are averaged over about 0.1 eV, so beside a steep edge they take in its tail.", "The rest of the states lies in shells that aren't named, such as most elements' outer s, or in no orbital, as between the atoms. Most metals' empty p shells aren't projected on, so their neighbours' counts and shares take in part of that weight.", "The empty d shell of Sr is projected on for the shares, and not for the counts.", "The d shell of Sr is wide enough to take in part of the neighbours' states, so its weight at the Fermi level can be too high.", "These states are calculated without spin–orbit coupling, which would split Bi 6p."], "caution": "The crystal's structure or ground state is in some doubt; see the notes after the results.", "values": {"filled_shells": {"Pd 4d": {"electrons_per_atom": 9.4, "centre_eV": -3.23, "lower_mark_eV": -4.4, "upper_mark_eV": -1.7}, "Bi 6s": {"electrons_per_atom": 1.8, "centre_eV": -11.22, "lower_mark_eV": -12.5, "upper_mark_eV": -6.0}, "Bi 6p": {"electrons_per_atom": 3.7, "centre_eV": -2.9, "lower_mark_eV": -5.3, "upper_mark_eV": -0.7}}, "states_at_the_fermi_level_per_eV_per_atom": 0.39, "mean_states_per_eV_per_atom_in_ranges_from_the_fermi_level": {"−1.5 to 0 eV": 0.5, "−0.3 to 0 eV": 0.37, "0 to 0.3 eV": 0.4, "0 to 1.5 eV": 0.4}, "shares_at_the_fermi_level_percent": {"Bi 6p": 55, "Pd 4d": 18, "Sr 4d": 16, "Bi 6s": 5, "the rest": 6}, "states_at_the_fermi_level_per_eV_per_atom_of_its_element": {"Sr 4d": 0.24, "Pd 4d": 0.28, "Bi 6s": 0.036, "Bi 6p": 0.43}}, "structure": {"cell": {"a": 4.763, "b": 19.007, "c": 5.158}, "sites": [["Sr", "4c", 0, 0.1069, 0.25], ["Pd", "4c", 0, 0.3173, 0.25], ["Bi", "4c", 0, 0.4583, 0.25], ["Bi", "4c", 0, 0.7447, 0.25]], "relaxed_in": "r²SCAN+rVV10", "starting_structure": "a calculated one from the Open Quantum Materials Database"}, "ground_state": {"method": "r²SCAN+rVV10", "program": "our DFT code", "energy_above_hull_meV_per_atom": 42, "magnetic_order": "none"}, "notes_on_the_results": {"notes": ["Within 1.5 eV of the Fermi level the density of states, per eV and atom and averaged over about 0.1 eV, is highest (0.70) at −1.25 eV. Within 1.5 eV of the Fermi level it is lowest (0.35) at −0.60 eV.", "The remaining notes are on the crystal's structure and ground state.", "Another structure of this formula, one from Alexandria in space group P4/nmm, lies 9 meV per atom below the crystal."]}, "run_times": {"this_property": ["Our DFT code, r²SCAN+rVV10 single point with density of states, 2 runs (8 atoms, 448 k-points, 2,548-point k-mesh for the density of states): 61 to 63 s each on 16 vCPUs (Intel Xeon).", "Of these, the runs added for the analysis of the shells (methods run: r²SCAN+rVV10) used 16 vCPU-minutes.", "Of these, the runs added for the analysis of the Fermi level (methods run: r²SCAN+rVV10) used 17 vCPU-minutes.", "A calculation may also rest on runs that weren't added for it."]}}